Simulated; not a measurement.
{"formula": "Ti3CoRh2", "space_group": "P4/mmm", "property": "Bader charges", "method": {"name": "r²SCAN, with Bader's analysis of the density", "program": "our DFT code", "known_error": "In our tests on over 100 crystals, our DFT code's and VASP's mean charges of an element differed by 0.01 e in the median, and by about 0.3 e at most, in perchlorates, where our DFT code's match a calculation with all the electrons."}, "notes": ["Sites are numbered by element in the order of the structure's list, and are given only where an element's atoms differ by 0.05 e or more.", "A Bader charge is not an oxidation state: in a salt it's usually smaller, and in an alloy it also counts how the atoms share the space.", "Our own script averages the atoms' charges, and gives any maximum of the density on a bond between two like atoms of a non-metal or metalloid to those atoms.", "Electrons between the atoms, as in an electride, count as an atom's unless the density has a maximum there.", "The remaining notes are on the crystal's structure and ground state.", "r²SCAN puts the magnetic metals Cr, Fe and Co too low in energy beside many of their compounds, so one that has been made can seem unstable, most of all where that element is among its competing phases.", "r²SCAN can give a metal moments that are too large, or that the real one lacks, and can choose the wrong order."], "values": {"mean_charges_e": {"Ti": 1.4, "Co": -1.22, "Rh": -1.49}, "charges_of_unlike_sites_e": {"Ti1": 1.46, "Ti2": 1.37}, "mean_basin_volumes_Å3": {"Ti": 9.7, "Co": 16.7, "Rh": 20.0}}, "structure": {"cell": {"a": 3.04, "c": 9.287}, "sites": [["Ti", "1a", 0, 0, 0], ["Ti", "2g", 0, 0, 0.3424], ["Co", "1d", 0.5, 0.5, 0.5], ["Rh", "2h", 0.5, 0.5, 0.1686]], "relaxed_in": "r²SCAN", "starting_structure": "a calculated one from the Alexandria database"}, "ground_state": {"method": "r²SCAN", "program": "our DFT code", "energy_above_hull_meV_per_atom": 10, "magnetic_order": "antiferromagnetic"}, "run_times": {"this_property": ["Our DFT code, r²SCAN single point with Bader charges (24 atoms, 256 k-points, spin-polarised): 62 s on 16 vCPUs (AMD EPYC)."]}}